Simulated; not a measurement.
{"formula": "CsAgSnBr6", "space_group": "P312", "property": "refractive index and optical absorption", "method": {"name": "r²SCAN+rVV10 by independent particles, moved to HSE06's gap, without excitons, local fields, phonons or spin–orbit coupling", "program": "dft", "known_error": "In our tests on 54 crystals with direct gaps over 1.2 eV, it missed the refractive index measured below the gap by 3% on average, while Abbe numbers were about a quarter too high, and absorption near the edge was often only half the measured."}, "notes": ["The onsets share the error of HSE06's gap. In our tests on 80 compounds of Cu or Ag, HSE06 missed the measured gap by 0.35 eV on average, and was usually too narrow.", "The remaining notes are on the crystal's structure and ground state.", "r²SCAN+rVV10 puts Cu's and Ag's filled d levels too high, so such a compound's gap is typically 1 to 2 eV too narrow, and can close."], "caution": "Some of these results are doubtful; see the notes after them.", "structure": {"cell": {"a": 7.066, "c": 8.021}, "sites": [["Cs", "1a", 0, 0, 0], ["Ag", "1d", "1/3", "2/3", 0.5], ["Sn", "1f", "2/3", "1/3", 0.5], ["Br", "6l", 0.3722, 0.0236, 0.6905]], "relaxed_in": "r²SCAN+rVV10", "starting_structure": "a calculated one from the Alexandria database"}, "values": {"refractive_index_at_long_wavelengths": 1.81, "electronic_permittivity": 3.29, "refractive_index_at_589_nm": 1.87, "refractive_index_at_589_nm_by_polarisation": {"across c": 1.88, "along c": 1.85}, "birefringence_at_long_wavelengths": 0.022, "birefringence_at_589_nm": 0.031, "abbe_number": null, "onset_of_direct_absorption_at_1_per_μm_eV": 2.57, "onset_above_band_gap_eV": 0.21, "onset_of_direct_absorption_at_10_per_μm_eV": 3.96, "direct_absorption_at_589_nm_per_μm": 0, "efficiency_of_an_ideal_solar_cell_0.5_μm_thick_by_direct_absorption_percent": 4.6}, "ground_state": {"method": "r²SCAN+rVV10", "program": "dft", "energy_above_hull_meV_per_atom": 84, "magnetic_order": "none"}, "notes_on_the_results": {"notes": ["Every transition is moved up by 0.85 eV, which makes the least direct gap 2.37 eV, as in HSE06. The band gap in HSE06 is 2.35 eV, and without phonons nothing is absorbed between the two.", "The transition across r²SCAN+rVV10's least direct gap, at Γ, is forbidden or nearly so: its Kane energy 2|p|²/m is under 0.01 eV. The first transition at that point whose mean Kane energy is 1 eV or more lies 1.96 eV higher.", "The polarisations' onsets lie close together: their spread, from where one reaches 1 per μm to where all do, is 0.03 eV.", "Up to 9 eV, the mean ε₂, smoothed by 0.1 eV, has 5 peaks, of which the lowest in energy and the most prominent are 0.18 at 2.6 eV, 1.4 at 4.4 eV, 7.4 at 6.5 eV and 6.3 at 8.1 eV.", "The mean index rises by 0.0832 from 656 to 486 nm, for an Abbe number of 10.5, which doesn't count, since the crystal absorbs at or near those wavelengths.", "Sunlight (AM1.5G) offers 8.1 mA/cm² above the band gap of 2.35 eV, of which a film 500 nm thick on a mirror, with no reflection at its front, absorbs 2.5. With only the radiative loss of a perfect absorber with that gap, a film's efficiency would be 4.6%.", "Spin–orbit coupling, which is left out, narrows the least direct gap by 0.05 eV, and may move the onsets by as much."]}, "run_times": {"this_property": ["HSE06 single point with band energies (9 atoms, 48 k-points, bands at 5 k-points): 43 s on 16 vCPUs (Intel Xeon).", "r²SCAN+rVV10 single point with independent-particle optics (9 atoms, 4×4×4 k-mesh, 101 bands, k·p interpolation between the k-points): 36 s on 4 vCPUs (Intel Xeon).", "r²SCAN+rVV10 single point with independent-particle optics (9 atoms, 4×4×4 k-mesh, 1 k-point for the optics, 20 empty bands): 47 s on 4 vCPUs (Intel Xeon).", "Together these used 17 vCPU-minutes."]}}